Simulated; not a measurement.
{"formula": "CeGe2O6", "space_group": "C2/c", "property": "relaxed structure and formation energy", "method": {"name": "r²SCAN", "program": "dft", "known_error": "On oxides and halides in our tests, it missed measured formation enthalpies by 0.07 eV per atom and volumes by 1% on average. Its competing phases and elements may have used any of our builds. Put on one zero, their energies agreed within 0.13 meV per atom in nine of ten, but about one magnetic run in fifty ended in another state."}, "notes": ["A learned potential took the relaxation's first steps, and DFT finished it. No distortion of lower symmetry was looked for, except any that an order of spins or orbitals brings, so the crystal may be unstable against one.", "The hull is built from a list of measured and predicted phases of these elements, in the same method. Most of those were relaxed by a learned potential and then loosely by DFT, which in a few left the potential's cell as it was.", "A label such as O1 counts that element's sites, in the structure's order.", "The formation energy is relative to fcc Ce, diamond Ge and O₂ molecules.", "Our list of phases has no other structure of this formula, so none was compared.", "The gap in r²SCAN is typically 20 to 30% too narrow, by our tests."], "values": {"formation_energy_eV_per_atom": -2.339, "energy_above_hull_meV_per_atom": 112, "cohesive_energy_eV_per_atom": 5.54, "band_gap_eV": 2.31, "gap_is_direct": true, "least_direct_gap_eV": 2.31, "density_g_per_cm3": 4.55, "volume_Å3_per_atom": 15.46, "magnetic_order": "none", "dimensions_of_bonding": 3, "is_polar": false, "nearest_neighbours_Å": {"Ge–O": 1.74, "Ce–O": 2.12}, "neighbours": {"Ce": "6 O (2 at 2.12, 2 at 2.30 and 2 at 2.39 Å) [CeO₆ octahedron, uneven bonds, angles 74 to 106°]", "Ge": "4 O (2 at 1.74, 1 at 1.75 and 1 at 1.77 Å) [GeO₄ tetrahedron, angles 105 to 113°]", "O1": "1 Ge at 1.77 Å and 2 Ce at 2.30 and 2.39 Å", "O2": "2 Ge at 1.74 and 1.75 Å (134° apart)", "O3": "1 Ge at 1.74 Å and 1 Ce at 2.12 Å"}, "shortest_distances_of_other_pairs_Å": {"Ge–Ge": 3.22, "Ce–Ge": 3.58, "Ce–Ce": 3.75}, "lowest_mixture_of_other_formulas": [{"formula": "GeO2", "space_group": "P4_2/mnm", "share_of_atoms": 0.667, "formation_energy_eV_per_atom": -1.818, "structure_is_from": "the Materials Project"}, {"formula": "CeO2", "space_group": "Fm-3m", "share_of_atoms": 0.333, "formation_energy_eV_per_atom": -3.718, "structure_is_from": "the Materials Project"}], "energy_above_that_mixture_meV_per_atom": 112}, "structure": {"cell": {"a": 10.496, "b": 9.821, "c": 5.689, "beta": 108.33}, "sites": [["Ce", "4e", 0, 0.124, 0.25], ["Ge", "8f", 0.2007, 0.4235, 0.2384], ["O", "8f", 0.1229, 0.0579, 0.6447], ["O", "8f", 0.1339, 0.4859, 0.4639], ["O", "8f", 0.1501, 0.2544, 0.1993]], "relaxed_in": "r²SCAN", "before_relaxation": {"source": "a calculated one from the Alexandria database", "space_group": "C2/c", "cell": {"a": 10.696, "b": 9.917, "c": 5.768, "beta": 108.03}, "sites": [["Ce", "4e", 0, 0.1224, 0.25], ["Ge", "8f", 0.2033, 0.4237, 0.2455], ["O", "8f", 0.1217, 0.0576, 0.6412], ["O", "8f", 0.1357, 0.4973, 0.4604], ["O", "8f", 0.1496, 0.2553, 0.2179]]}}, "notes_on_the_results": {"notes": ["Through its 6 O, Ce shares edges with 2 Ce, and corners with 6 Ge. Through its 4 O, Ge shares corners with 3 Ce and 2 Ge (Ge–O–Ge 134°).", "The relaxed crystal is itself among the listed phases, one from Alexandria.", "No moments survive from a start with parallel spins.", "The band gap is direct, at a point near k = (0, 0.48, 0). The conduction bands are as low at the zone-boundary point k = (0.5, 0.5, 0), to within 0.01 eV. Here k is in the reciprocal axes of the conventional cell."]}, "run_times": {"relaxation_and_ground_state": ["The learned potential PET-MAD, first guess at the structure, which DFT may not use (18 atoms): 30 s on 4 vCPUs (Intel Xeon).", "r²SCAN single point (18 atoms, 36 k-points, spin-polarised): 23 s on 4 vCPUs (Intel Xeon).", "r²SCAN single point (18 atoms, 144 k-points): 7 s on 16 vCPUs (Intel Xeon).", "r²SCAN relaxation (18 atoms, 36 k-points, 7 steps): 9 s on 16 vCPUs (Intel Xeon).", "r²SCAN single point with band energies, 2 runs (18 atoms, 36 k-points): 13 s (bands at 92 k-points) and 14 s (bands at 53 k-points) on 16 vCPUs (Intel Xeon).", "Together these used 15 vCPU-minutes."]}}